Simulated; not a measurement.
{"formula": "Ca2MnVO6", "space_group": "P2_1/m", "property": "band gap", "method": {"name": "HSE06, without phonons or spin–orbit coupling", "program": "dft", "known_error": "In our tests on 44 magnetic insulators of 3d metals, HSE06 missed the measured gap, mostly an edge of absorption, by 0.7 eV on average, and was usually too wide."}, "notes": ["Whether the gap is direct is judged in the zone of the magnetic cell, which is twice as large as the crystal's primitive cell and folds its bands.", "The remaining notes are on the crystal's structure and ground state.", "r²SCAN+U can choose the wrong magnetic order, or give one to a crystal that really has none."], "values": {"band_gap_eV": 1.94, "gap_type": "indirect", "least_direct_gap_eV": 2.04, "sizes_of_the_largest_moments_within_atomic_spheres_μB": {"Mn": 3.24}}, "structure": {"cell": {"a": 5.352, "b": 7.405, "c": 5.499, "beta": 93.03}, "sites": [["Ca", "2e", 0.0052, 0.25, 0.4448], ["Ca", "2e", 0.4903, 0.25, 0.9519], ["Mn", "2a", 0, 0, 0], ["V", "2d", 0.5, 0, 0.5], ["O", "2e", 0.5794, 0.25, 0.5197], ["O", "2e", 0.9226, 0.25, 0.0143], ["O", "4f", 0.2293, 0.0395, 0.6846], ["O", "4f", 0.2985, 0.041, 0.2118]], "relaxed_in": "r²SCAN+U (U = 1.7 eV on Mn and 1 eV on V)", "starting_structure": "a guess, made by putting other elements into a known structure and scaling its cell"}, "ground_state": {"method": "r²SCAN+U", "program": "dft", "energy_above_hull_meV_per_atom": 65, "band_gap_eV": 0.9, "magnetic_order": "antiferromagnetic"}, "run_times": {"this_property": ["HSE06 single point with band energies (40 atoms, 16 k-points, bands at 6 k-points, spin-polarised): 2.6 min on 16 vCPUs (AMD EPYC)."]}}